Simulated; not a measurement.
{"formula": "Rb3FeS3", "space_group": "P2_1/c", "property": "lattice thermal conductivity", "of": {"temperature_K": 300}, "method": {"name": "the phonons' Boltzmann equation with three-phonon, four-phonon and isotope scattering but none by spins, and wave-like tunnelling between branches, on forces from r²SCAN+rVV10", "program": "The DFT code, phono3py 4.13 and FourPhonon 1.3, with our own scripts for the force constants", "known_error": "In our test of r²SCAN near 300 K on 7 crystals with such strongly damped phonons, it was typically a factor of 1.4 from the measured value, and mostly too low. None of those was a metal or a magnet, or held hydrogen."}, "notes": ["The crystal is taken as perfectly ordered, and any mixing of its elements on one kind of site, as in a solid solution, would usually lower the conductivity, and greatly if their masses differ widely.", "The conductivity is a mean over directions, for the perfect lattice as it is at 0 K, whether or not that survives to this temperature.", "The force constants were fitted to the forces in 36 randomly displaced supercells, with Born charges found by perturbation theory with PBEsol+U, on the crystal as relaxed in that, with a U of 3.5 eV on Fe.", "The forces are those of the antiferromagnetic state that was calculated, at 0 K. Heat that the spins carry is left out, and so is their scattering of phonons. That scattering would lower the lattice's part, above all where the spins are disordered. In our test at 300 K, MnF₂, MnO and MnTe, and NiO and Fe₂O₃ with a U, came out at 0.7 to 1.4 times their measured conductivities, but Cr₂O₃ at 3.4 times.", "The strongest bonds set the cubic forces' share, which says little of a loosely held atom.", "The carriers' medians are weighted by the heat that each mode carries, and that of the free path needn't be the product of the other two. These medians follow whichever modes still carry the heat, so more scattering can raise them.", "Branches are counted from the lowest at each wavevector.", "The phonons' mesh has 175 wavevectors, and a listed mode's share of the heat is that of all its equivalent wavevectors together. The modes nearest Γ also stand for the longer waves that the mesh misses, so their shares, and those of the lowest frequencies, depend on the mesh. The four-phonon rates are sampled at random, so the lifetime and share of a mode that is scattered mostly that way can be far off.", "Tunnelling between branches is in the conductivity, and is left out of the shares of the heat and of the medians.", "An element's sites are numbered in the order in which the structure lists them.", "The heat capacity and the diffusivity too are the vibrations' alone.", "Wavevectors q are in the reciprocal axes of the conventional cell.", "The remaining notes are on the crystal's structure and ground state.", "Without a U, the gap in r²SCAN+rVV10 of a compound with moments on an open d shell can be several times too narrow.", "r²SCAN+rVV10 can choose the wrong magnetic order, or give one to a crystal that really has none."], "caution": "Some of these results are doubtful; see the notes after them.", "values": {"conductivity_W_per_m_K": 0.4, "conductivity_by_axis_W_per_m_K": {"a": 0.41, "b": 0.37, "c": 0.38}, "principal_conductivities_W_per_m_K": [0.37, 0.38, 0.45], "isotopically_pure_conductivity_W_per_m_K": 0.4, "conductivity_in_100_nm_grains_W_per_m_K": 0.37, "conductivity_by_axis_within_one_100_nm_grain_W_per_m_K": {"a": 0.38, "b": 0.33, "c": 0.37}, "frequency_below_which_heat_is_carried_in_100_nm_grains_cm-1": {"50%": 29, "90%": 96}, "percent_of_heat_by_the_lowest_three_branches_in_100_nm_grains": 50, "lattice_thermal_diffusivity_mm2_per_s": 0.3, "isochoric_heat_capacity_MJ_per_m3_K": 1.32, "heat_carriers": {"median_free_path_nm": 6.3, "median_speed_km_per_s": 1.4, "median_lifetime_ps": 4.3, "percent_of_heat_capacity_that_carries_half_the_heat": 0.59}, "frequency_below_which_heat_is_carried_cm-1": {"50%": 25, "90%": 92}, "percent_of_heat_by_frequency_cm-1": {"0 to 25": 50, "25 to 50": 23, "50 to 75": 11, "75 to 100": 7, "100 to 125": 2, "125 to 150": 0, "150 to 175": 0, "175 to 200": 0, "200 to 225": 0, "over 225": 5}, "percent_of_heat_by_branch": {"1": 21, "2": 24, "3": 11, "4": 8, "5": 2, "6": 2, "7 to 84": 33}, "modes_that_carry_the_most_heat": [{"branch": 2, "at": "q = (1/7, 0, 0)", "equivalent_wavevectors": 2, "frequency_cm-1": 11, "speed_km_per_s": 1.5, "lifetime_ps": 48, "percent_of_heat": 6.0}, {"branch": 4, "at": "q = (1/7, 1/5, 0)", "equivalent_wavevectors": 4, "frequency_cm-1": 31, "speed_km_per_s": 3.4, "lifetime_ps": 4.8, "percent_of_heat": 4.8}, {"branch": 3, "at": "q = (0, 1/5, 0)", "equivalent_wavevectors": 2, "frequency_cm-1": 15, "speed_km_per_s": 2.8, "lifetime_ps": 14, "percent_of_heat": 4.2}, {"branch": 1, "at": "q = (0, 1/5, 0)", "equivalent_wavevectors": 2, "frequency_cm-1": 8, "speed_km_per_s": 1.4, "lifetime_ps": 45, "percent_of_heat": 3.5}, {"branch": 1, "at": "q = (1/7, 1/5, 0)", "equivalent_wavevectors": 4, "frequency_cm-1": 15, "speed_km_per_s": 1.6, "lifetime_ps": 15, "percent_of_heat": 3.4}, {"branch": 2, "at": "q = (0, 1/5, 0)", "equivalent_wavevectors": 2, "frequency_cm-1": 10, "speed_km_per_s": 1.8, "lifetime_ps": 22, "percent_of_heat": 2.6}, {"branch": 2, "at": "q = (1/7, 1/5, −1/5)", "equivalent_wavevectors": 4, "frequency_cm-1": 15, "speed_km_per_s": 1.8, "lifetime_ps": 9.0, "percent_of_heat": 2.6}, {"branch": 2, "at": "q = (1/7, 1/5, 0)", "equivalent_wavevectors": 4, "frequency_cm-1": 16, "speed_km_per_s": 1.8, "lifetime_ps": 8.6, "percent_of_heat": 2.5}], "heat_capacity_weighted_anharmonic_linewidth_percent_of_frequency": 6.7, "cubic_forces_at_classical_thermal_displacements_percent_of_harmonic": 24, "four_phonon_percent_of_heat_carrying_phonons_scattering": 21, "tunnelling_percent_of_conductivity": 48}, "structure": {"cell": {"a": 7.924, "b": 12.754, "c": 10.262, "beta": 127.07}, "sites": [["Rb", "4e", 0.1121, 0.1349, 0.4853], ["Rb", "4e", 0.1441, 0.0758, 0.8886], ["Rb", "4e", 0.3725, 0.6874, 0.578], ["Fe", "4e", 0.4379, 0.0557, 0.3491], ["S", "4e", 0.1509, 0.1602, 0.196], ["S", "4e", 0.3603, 0.6096, 0.883], ["S", "4e", 0.3815, 0.5531, 0.2553]], "relaxed_in": "r²SCAN+rVV10", "starting_structure": "a calculated one from the Materials Project"}, "ground_state": {"method": "r²SCAN+rVV10", "program": "dft", "energy_above_hull_meV_per_atom": 0, "magnetic_order": "antiferromagnetic"}, "notes_on_the_results": {"notes": ["The direction of the lowest principal value lies along b.", "The conductivity would be 18% higher without four-phonon scattering, and unchanged in the relaxation-time approximation.", "Our own correction for the longest sound waves, which phono3py's mesh samples poorly, gives 9% of the conductivity.", "The grains' walls are taken to scatter every phonon. The conductivity in grains includes 0.19 W/(m K) of tunnelling, which was calculated again with the walls' scattering added to the modes' widths. The values by axis within one grain include tunnelling.", "Tunnelling isn't calculated again for the mean values without four-phonon scattering and with one isotope of each element, but is held at 0.19 W/(m K).", "By the fitted force constants, the lowest optical mode at Γ is 25 cm⁻¹, with 69% of its kinetic energy on Rb (44% on Rb2 and 16% on Rb3), 19% on S and 12% on Fe; and the lowest mode of the waves that double the cell, at q = (0, 1/2, 0), is 18 cm⁻¹, with 64% of its kinetic energy on Rb (23% on Rb2 and 23% on Rb1), 23% on S and 13% on Fe. Under 40 cm⁻¹ the fit can be off by tens of cm⁻¹, and can hide a weak instability. A mode can be low because its atoms are heavy, so these shares needn't show which atom is held most loosely.", "At 300 K its phonons are strongly damped. Heat then also shifts their frequencies, which is left out, and can change the value by a third or more.", "A separate calculation of its harmonic spectrum, by frozen waves, found no imaginary mode at its own wavevectors."]}, "run_times": {"this_property": ["Drawing of randomly displaced supercells: 4 s on 4 vCPUs (AMD EPYC).", "r²SCAN+rVV10 single point, 38 runs (spin-polarised): from 43 s (168 atoms, 1 k-point) to 4.4 min (280 atoms, 2 k-points) on 16 vCPUs (AMD EPYC), summing to 79 min.", "r²SCAN+rVV10 single point, 2 runs (280 atoms, 4 k-points, spin-polarised): 2.2 to 6.0 min each on 32 vCPUs.", "PBEsol+U single point, 2 runs (56 atoms, spin-polarised): 15 s (8 k-points) and 37 s (36 k-points) on 16 vCPUs (AMD EPYC).", "PBEsol+U relaxation (56 atoms, 8 k-points, spin-polarised, 6 steps): 31 s on 16 vCPUs (AMD EPYC).", "PBEsol+U single point with band energies, 3 runs (56 atoms, 36 k-points, spin-polarised): from 54 s (bands at 12 k-points) to 2.1 min (bands at 45 k-points) on 16 vCPUs (AMD EPYC), summing to 4.1 min.", "PBEsol+U DFPT permittivity and Born charges with their ground state (56 atoms, 12 k-points, further k-points of its own for the field's response, spin-polarised): 3.9 min on 16 vCPUs (AMD EPYC).", "phono3py and FourPhonon, phonon Boltzmann transport with three-phonon scattering and randomly sampled four-phonon processes, after a fit of force constants to given forces (28 atoms, 175 three-phonon q-points): 13 min on 16 vCPUs (AMD EPYC).", "Together these used 31 vCPU-hours."]}}